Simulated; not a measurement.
{"formula": "Na2Mn2O3", "space_group": "P4_32_12", "property": "electric field gradients and quadrupole couplings", "method": {"name": "r²SCAN+U (U = 1.7 eV on Mn)", "program": "dft", "known_error": "In our tests on 74 crystals, none a known magnet or with a U, 83 quadrupole couplings lay typically 10% from the measured ones, but small ones can be far off, and in four salts with nearly degenerate d orbitals Fe's Mössbauer splittings were mostly 1.6 to 3 times too large."}, "notes": ["The gradients are for atoms at rest. Vzz is the tensor's principal value of largest size. A coupling is the size of eQVzz/h, for the isotope's tabulated quadrupole moment Q (Stone, IAEA, INDC(NDS)-0833, 2021). A site's number counts its element's sites in the structure's order.", "The gradients are those of the magnetic state, whose order, uneven filling of the orbitals or slight distortion can give a site a gradient or an asymmetry that the structure's symmetry forbids. Where it makes a site's atoms differ, the largest is given. An NQR line leaves out the hyperfine field of that order, which would split it.", "The remaining notes are on the crystal's structure and ground state.", "In our tests on oxides of divalent Mn or Ni, the gap in r²SCAN with a U was mostly too narrow, by up to 1.8 eV.", "r²SCAN+U can choose the wrong magnetic order, or give one to a crystal that really has none."], "caution": "Some of these results are doubtful; see the notes after them.", "structure": {"cell": {"a": 6.384, "c": 9.256}, "sites": [["Na", "8b", 0.0208, 0.2373, 0.3637], ["Mn", "8b", 0.0402, 0.2582, 0.8862], ["O", "4a", 0.688, 0.688, 0], ["O", "8b", 0.0047, 0.2557, 0.1077]], "relaxed_in": "r²SCAN+U (U = 1.7 eV on Mn)", "starting_structure": "a measured one from the Crystallography Open Database"}, "values": {"sites": {"Na": {"Vzz_1e21_V_per_m2": -1.66, "asymmetry": 0.08, "Vzz_axis": "towards a neighbouring O", "isotope": "23Na", "quadrupole_coupling_size_MHz": 4.17, "highest_NQR_line_MHz": 2.09}, "Mn": {"Vzz_1e21_V_per_m2": -6.2, "asymmetry": 0.78, "isotope": "55Mn", "quadrupole_coupling_size_MHz": 49.5, "highest_NQR_line_MHz": 13.6}, "O1": {"Vzz_1e21_V_per_m2": 3.42, "asymmetry": 0.13, "isotope": "17O", "quadrupole_coupling_size_MHz": 2.12, "highest_NQR_line_MHz": 0.632}, "O2": {"Vzz_1e21_V_per_m2": -3.57, "asymmetry": 0.82, "isotope": "17O", "quadrupole_coupling_size_MHz": 2.21, "highest_NQR_line_MHz": 0.601}}}, "ground_state": {"method": "r²SCAN+U", "program": "dft", "energy_above_hull_meV_per_atom": 0, "magnetic_order": "antiferromagnetic"}, "notes_on_the_results": {"notes": ["Among the atoms of Na, Vzz lies along 8 different directions.", "Where the asymmetry is near 1, Vzz's sign and axis say little.", "The remaining notes are on the crystal's structure and ground state.", "Learned potentials relaxed some other structures of this formula and put them higher, and DFT didn't calculate them, so one may still be lower.", "The lowest calculated mixture of competing phases rests on the fitted energy of Mn, with which that metal's compounds are usually off by 0.1 eV for each of its atoms, and seldom by over 0.3. Alloys and other metal-rich compounds of Mn are left out in r²SCAN+U, and one of them might lower the mixture."]}, "run_times": {"this_property": ["r²SCAN+U single point with electric field gradients (28 atoms, 96 k-points, spin-polarised): 59 s on 16 vCPUs (AMD EPYC)."]}}